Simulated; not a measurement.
{"material": "amorphous SiO₂/largely crystalline HfO₂ with an oxide layer of 75% Mg and 25% W", "family": "dipole layers between amorphous silica and largely crystalline hafnia", "design": {"dopant": "Mg", "codopant": "W", "share": 25}, "added_cations_1e14_per_cm2": {"Mg": 5.44, "W": 1.81}, "method": "Learned potentials made this structure. NEP89 quenched the two films, and PET-MAD relaxed them, and then, with every mass set to 25 u, melted the middle of the stack at 5000 K, held it at 3200 K for 4.5 ps, cooled it to 1400 K in 9 ps and then to 100 K, and relaxed it. r²SCAN at 500 eV (PAW, Γ point, dipole correction) then relaxed it for up to 12 steps, towards 0.12 eV/Å. Atoms tagged 0 stayed where the potentials put them, and those tagged 2 moved as one body. The undoped stacks' and crystalline oxides' values were calculated beforehand in the DFT code, with the same PAW files. A threshold shift is the vacuum step of a blank, which is the same stack with a layer of HfO₂, less this stack's.", "check_against_measurements": "This method missed its check: for six elements, differences between mean shifts were 0.32 V off, where 0.25 was allowed and predicting no change gives 0.44. That supports a large change's direction, and not its size. The other quantities are unchecked. No measured shift was compared for W.", "limits": "There is no silicon channel, gate metal or fixed charge, and the layer was put at the interface by hand. The potentials have no explicit long-range electrostatics. PET-MAD's energies favour large dipoles more than r²SCAN's do, so it probably exaggerates differences between layers. The slab's free faces can set its gap. The melt's height is fixed by an assumed volume for each oxide, which the added thickness mostly repeats.", "note": "This is one small glass. Its step scatters from glass to glass by 0.6 to 1.2 V, depending on the layer, so only the mean of many is a prediction. A state's shares are as the DFT code divides it among the atoms, and another division would give other shares.", "zero_of_the_shifts": "The blank only adds HfO₂ to HfO₂, which should shift nothing, yet its vacuum step lies 0.26 ± 0.05 V from that of the stack with no layer, for an unknown cause. So the zero of these shifts is unsure by about that much, and those from the blank were mostly more negative than the measured ones. This layer's mean shift is negative from the blank and positive from the stack with no layer, so the calculation doesn't show which way it moves a threshold.", "threshold_shift_of_all_cells_V": {"mean": -0.252, "standard_error": 0.067, "cells": 127, "mean_from_the_stack_with_no_layer": 0.016}, "r2SCAN": {"vacuum_step_hafnia_less_silica_eV": -1.58, "slab_gap_eV": 4.079, "highest_filled_state_shares": {"O": 0.94, "Si": 0.0, "Hf": 0.04, "Mg": 0.02, "W": 0.0}, "lowest_empty_state_shares": {"O": 0.38, "Si": 0.0, "Hf": 0.07, "Mg": 0.04, "W": 0.51}, "threshold_shift_V": 0.055, "largest_force_left_eV_per_angstrom": 0.066, "dopants": {"Mg": {"effective_coordination_number": 4.6, "oxygen_bond_angstrom": 2.051, "share_of_its_oxygens_on_Si": 0.27, "share_of_its_oxygens_on_Hf": 0.5}, "W": {"effective_coordination_number": 4.24, "oxygen_bond_angstrom": 1.83, "share_of_its_oxygens_on_Si": 0.0, "share_of_its_oxygens_on_Hf": 0.5}}, "Si_O_Si_bridges": 46, "oxygens_on_one_Si": 4, "O_O_bonds": 0}, "structure_from_the_learned_potentials": {"cell_angstrom": [10.5, 10.5, 29.0], "elements": "O Si Si O O O Si O O O O Si O Si Si O Si Si O O O Si Si O O O O O O O O O Si O O O Si Si O O O Si O O O O Si O Si O Si O O O O Si O O Si Si O O Si Si O O Si O Si O O O Hf O O Hf O O Hf O O O Hf Hf Hf O O Hf O O Hf O O Hf O O O Hf O O O O O O Hf Hf O O O O O O O O O O O Hf Hf O O O O O O Hf Hf O O Hf O O Hf Hf Hf O O O O Hf O Hf Hf Hf O O O O Mg O Mg O W O O O O O Mg O W Mg Mg Mg", "tags": "11011110011110101111101110110111100101000000001100000110011111001001000012212211222112212211122211111112211121121222122111212212221122222111122111111111111111111111", "positions_angstrom": [[1.609, 2.637, 9.721], [1.645, 7.927, 9.491], [0.545, 3.571, 8.976], [9.639, 4.386, 14.377], [10.477, 4.629, 10.099], [8.386, 2.974, 12.003], [4.744, 2.267, 11.724], [4.433, 6.752, 5.39], [5.133, 9.379, 5.886], [9.234, 9.575, 10.88], [4.855, 5.494, 9.621], [10.005, 6.081, 10.681], [9.55, 0.806, 12.824], [8.955, 9.348, 7.026], [5.099, 9.866, 12.349], [5.259, 4.156, 5.446], [8.855, 5.522, 13.502], [9.754, 9.736, 12.422], [3.688, 7.011, 16.167], [5.069, 1.807, 10.181], [9.851, 6.046, 12.29], [8.358, 6.497, 8.28], [2.262, 9.726, 11.797], [5.754, 3.4, 12.232], [3.288, 3.006, 11.779], [4.256, 7.725, 7.827], [8.669, 6.48, 9.857], [0.598, 2.822, 12.166], [6.817, 6.023, 8.203], [4.966, 0.982, 12.669], [0.873, 9.375, 12.581], [9.207, 8.837, 13.604], [5.785, 0.443, 9.628], [9.848, 2.943, 8.002], [9.446, 10.3, 8.24], [3.572, 9.325, 12.608], [4.066, 5.213, 5.824], [1.92, 2.334, 11.28], [5.896, 3.523, 7.856], [5.955, 1.586, 5.93], [10.474, 4.151, 5.713], [6.244, 3.152, 6.31], [1.408, 8.662, 8.063], [2.59, 8.597, 5.822], [10.284, 9.016, 6.101], [8.441, 7.936, 7.6], [7.148, 3.968, 11.711], [9.754, 1.515, 10.304], [6.064, 0.06, 6.544], [7.864, 3.404, 6.123], [1.165, 8.214, 6.53], [2.559, 4.74, 5.376], [1.379, 4.453, 7.879], [7.398, 0.61, 9.683], [2.132, 0.77, 11.415], [1.242, 4.994, 6.328], [0.971, 6.608, 6.359], [2.514, 6.576, 9.385], [9.666, 2.068, 11.832], [8.95, 0.213, 9.729], [5.385, 9.784, 10.701], [7.069, 4.172, 10.111], [9.262, 3.897, 6.788], [3.867, 6.323, 8.616], [2.373, 9.02, 10.369], [5.434, 0.229, 8.044], [4.122, 8.143, 6.229], [0.407, 7.363, 10.325], [6.134, 4.733, 8.917], [9.126, 5.378, 7.43], [7.634, 10.082, 6.387], [3.843, 5.244, 7.423], [3.826, 2.061, 18.067], [5.546, 7.696, 21.807], [5.545, 10.419, 21.614], [0.311, 2.378, 18.214], [9.046, 7.695, 21.806], [7.298, 5.209, 23.569], [0.252, 7.659, 18.195], [0.141, 3.882, 19.608], [9.048, 10.419, 21.614], [0.295, 2.769, 23.619], [9.046, 3.916, 23.196], [8.935, 5.021, 19.392], [7.317, 2.243, 18.114], [3.795, 5.21, 23.569], [9.044, 2.445, 21.806], [3.84, 7.533, 18.178], [3.795, 8.018, 23.621], [7.295, 2.768, 23.624], [9.09, 10.221, 19.529], [0.345, 1.072, 19.967], [7.342, 3.808, 19.611], [9.047, 9.166, 23.197], [0.296, 8.018, 23.62], [0.297, 10.46, 23.571], [0.436, 7.258, 16.088], [1.862, 5.025, 19.498], [5.746, 6.452, 17.976], [5.602, 0.964, 18.121], [7.348, 6.32, 19.998], [5.284, 8.94, 17.748], [0.276, 9.034, 19.782], [0.295, 5.21, 23.569], [2.046, 3.916, 23.195], [7.268, 7.928, 17.767], [3.788, 6.044, 19.791], [7.276, 9.043, 19.461], [7.296, 10.458, 23.571], [1.881, 6.123, 17.844], [7.262, 1.379, 16.306], [9.048, 5.169, 21.611], [3.777, 1.175, 16.261], [2.047, 10.418, 21.614], [5.546, 5.17, 21.613], [5.546, 2.445, 21.808], [7.353, 1.061, 19.938], [5.546, 3.916, 23.196], [7.295, 6.581, 22.095], [2.416, 9.579, 15.24], [7.489, 5.23, 12.635], [0.228, 6.384, 19.873], [2.046, 2.444, 21.806], [9.145, 1.126, 18.06], [3.796, 2.769, 23.622], [3.796, 1.329, 22.097], [5.744, 5.09, 19.455], [7.296, 8.017, 23.623], [2.045, 5.169, 21.612], [2.046, 9.165, 23.196], [5.248, 3.517, 18.224], [3.732, 1.044, 19.889], [0.295, 6.58, 22.094], [5.547, 9.166, 23.197], [0.294, 1.33, 22.096], [2.046, 7.696, 21.804], [3.796, 10.46, 23.572], [2.356, 3.356, 18.571], [2.003, 4.711, 15.257], [2.029, 10.081, 19.523], [3.811, 8.927, 19.813], [7.295, 1.33, 22.097], [3.795, 6.581, 22.095], [5.506, 10.089, 19.548], [6.138, 9.15, 13.276], [7.258, 9.039, 16.083], [1.932, 1.616, 14.219], [0.128, 10.403, 15.68], [0.81, 3.292, 14.504], [2.063, 8.635, 18.029], [0.573, 8.713, 14.59], [8.313, 6.468, 14.709], [1.879, 0.688, 15.719], [1.873, 0.838, 17.888], [8.956, 3.723, 17.63], [8.888, 6.399, 17.795], [9.195, 8.973, 17.82], [0.748, 2.442, 16.302], [9.074, 5.194, 16.159], [1.907, 7.131, 13.98], [2.077, 6.44, 15.565], [7.478, 8.237, 14.274], [5.722, 0.065, 16.267], [8.766, 0.026, 16.29]]}, "structure_after_r2SCAN": {"cell_angstrom": [10.5, 10.5, 29.0], "elements": "O Si Si O O O Si O O O O Si O Si Si O Si Si O O O Si Si O O O O O O O O O Si O O O Si Si O O O Si O O O O Si O Si O Si O O O O Si O O Si Si O O Si Si O O Si O Si O O O Hf O O Hf O O Hf O O O Hf Hf Hf O O Hf O O Hf O O Hf O O O Hf O O O O O O Hf Hf O O O O O O O O O O O Hf Hf O O O O O O Hf Hf O O Hf O O Hf Hf Hf O O O O Hf O Hf Hf Hf O O O O Mg O Mg O W O O O O O Mg O W Mg Mg Mg", "tags": "11011110011110101111101110110111100101000000001100000110011111001001000012212211222112212211122211111112211121121222122111212212221122222111122111111111111111111111", "positions_angstrom": [[1.617, 2.642, 9.707], [1.655, 7.909, 9.474], [0.545, 3.571, 8.976], [9.66, 4.31, 14.275], [10.477, 4.625, 10.099], [8.36, 2.914, 11.987], [4.737, 2.282, 11.715], [4.433, 6.752, 5.39], [5.133, 9.379, 5.886], [9.198, 9.563, 10.85], [4.859, 5.497, 9.622], [10.013, 6.084, 10.66], [9.558, 0.768, 12.803], [8.955, 9.348, 7.026], [5.101, 9.888, 12.332], [5.259, 4.156, 5.446], [8.885, 5.481, 13.443], [9.762, 9.704, 12.374], [3.733, 6.87, 16.002], [5.055, 1.82, 10.172], [9.883, 6.052, 12.269], [8.358, 6.497, 8.28], [2.283, 9.714, 11.746], [5.748, 3.417, 12.218], [3.271, 2.992, 11.784], [4.256, 7.725, 7.827], [8.664, 6.476, 9.858], [0.59, 2.789, 12.143], [6.817, 6.023, 8.203], [4.964, 0.997, 12.656], [0.882, 9.35, 12.503], [9.221, 8.774, 13.533], [5.786, 0.466, 9.621], [9.848, 2.943, 8.002], [9.446, 10.3, 8.24], [3.582, 9.339, 12.586], [4.066, 5.213, 5.824], [1.92, 2.309, 11.257], [5.896, 3.523, 7.856], [5.955, 1.586, 5.93], [10.474, 4.151, 5.713], [6.244, 3.152, 6.31], [1.408, 8.662, 8.063], [2.59, 8.597, 5.822], [10.284, 9.016, 6.101], [8.441, 7.936, 7.6], [7.153, 3.944, 11.681], [9.77, 1.497, 10.286], [6.064, 0.06, 6.544], [7.864, 3.404, 6.123], [1.165, 8.214, 6.53], [2.559, 4.74, 5.376], [1.379, 4.453, 7.879], [7.396, 0.653, 9.67], [2.135, 0.742, 11.316], [1.242, 4.994, 6.328], [0.971, 6.608, 6.359], [2.497, 6.545, 9.36], [9.655, 2.034, 11.814], [8.936, 0.216, 9.713], [5.408, 9.8, 10.694], [7.08, 4.144, 10.086], [9.262, 3.897, 6.788], [3.867, 6.323, 8.616], [2.438, 8.97, 10.345], [5.434, 0.229, 8.044], [4.122, 8.143, 6.229], [0.402, 7.372, 10.298], [6.134, 4.733, 8.917], [9.126, 5.378, 7.43], [7.634, 10.082, 6.387], [3.843, 5.244, 7.423], [3.883, 1.944, 17.873], [5.597, 7.549, 21.613], [5.596, 10.272, 21.42], [0.357, 2.243, 18.046], [9.096, 7.548, 21.612], [7.348, 5.062, 23.374], [0.306, 7.515, 18.02], [0.194, 3.745, 19.43], [9.099, 10.272, 21.42], [0.346, 2.622, 23.424], [9.096, 3.769, 23.001], [8.988, 4.881, 19.227], [7.359, 2.114, 17.929], [3.846, 5.063, 23.374], [9.095, 2.298, 21.612], [3.921, 7.412, 17.99], [3.846, 7.871, 23.426], [7.346, 2.621, 23.43], [9.145, 10.078, 19.337], [0.399, 0.93, 19.776], [7.388, 3.676, 19.426], [9.098, 9.018, 23.003], [0.347, 7.87, 23.426], [0.347, 10.313, 23.377], [0.488, 7.152, 15.913], [1.913, 4.888, 19.301], [5.821, 6.319, 17.787], [5.649, 0.824, 17.901], [7.397, 6.186, 19.813], [5.338, 8.806, 17.566], [0.334, 8.894, 19.597], [0.346, 5.063, 23.374], [2.097, 3.768, 23.001], [7.336, 7.804, 17.592], [3.836, 5.909, 19.589], [7.326, 8.916, 19.272], [7.346, 10.311, 23.377], [1.875, 5.951, 17.627], [7.326, 1.303, 16.108], [9.098, 5.022, 21.417], [3.805, 1.128, 16.057], [2.097, 10.271, 21.42], [5.597, 5.023, 21.418], [5.597, 2.298, 21.614], [7.39, 0.924, 19.746], [5.597, 3.769, 23.001], [7.346, 6.434, 21.901], [2.462, 9.46, 15.118], [7.526, 5.221, 12.564], [0.288, 6.245, 19.699], [2.097, 2.297, 21.612], [9.188, 0.988, 17.88], [3.847, 2.622, 23.427], [3.846, 1.182, 21.902], [5.794, 4.959, 19.263], [7.347, 7.87, 23.428], [2.096, 5.022, 21.418], [2.097, 9.018, 23.002], [5.3, 3.386, 18.042], [3.796, 0.907, 19.694], [0.346, 6.433, 21.9], [5.598, 9.019, 23.003], [0.345, 1.182, 21.901], [2.096, 7.549, 21.61], [3.846, 10.312, 23.378], [2.409, 3.213, 18.403], [2.076, 4.589, 15.038], [2.084, 9.934, 19.332], [3.87, 8.791, 19.631], [7.346, 1.183, 21.903], [3.846, 6.434, 21.9], [5.555, 9.968, 19.349], [6.132, 9.197, 13.297], [7.313, 8.96, 15.95], [1.947, 1.477, 14.036], [0.173, 10.303, 15.536], [0.844, 3.191, 14.353], [2.126, 8.479, 17.857], [0.624, 8.607, 14.469], [8.324, 6.4, 14.661], [1.921, 0.576, 15.555], [1.93, 0.694, 17.7], [9.009, 3.586, 17.47], [8.948, 6.264, 17.643], [9.255, 8.832, 17.646], [0.799, 2.331, 16.138], [9.079, 5.052, 16.045], [1.952, 7.04, 13.822], [2.121, 6.311, 15.392], [7.487, 8.159, 14.158], [5.799, -0.032, 16.027], [8.81, -0.07, 16.099]]}, "run_times": ["melt and quench of 2 cells with the learned potential PET-MAD, 64 runs (164 atoms): 1,999 to 5,488 s each on 4 vCPUs (AMD EPYC, Intel Xeon).", "r²SCAN relaxation, 128 runs (164 atoms): 104 to 896 s each on 16 vCPUs (AMD EPYC, Intel Xeon).", "HSE06 single point, 4 runs (164 atoms): 408 to 715 s each on 16 vCPUs (AMD EPYC, Intel Xeon)."]}